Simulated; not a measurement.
{"formula": "Li3Pb2NpSe6", "space_group": "C2/m", "property": "magnetic ground state among collinear orders", "method": {"name": "r²SCAN+rVV10", "program": "dft", "known_error": "On compounds of Ce, Yb and the actinides in our tests, it told rightly whether a magnet has a net moment or is an antiferromagnet in 29 of 41, and gave moments to 30 of 43 that have no magnetic order."}, "notes": ["The moments are spins alone, and a site's is that within a sphere whose radius is about 0.4 of its atom's shortest bond.", "A label such as Se1 counts that element's sites, in the structure's order.", "The values with spin–orbit coupling rest on a further run, with no atom moved and the spins started along c. All the others leave it out. A small change in an actinide's spin doesn't show that the coupling matters little.", "A partly filled 5f shell has several states in r²SCAN, and a calculation can end in one that is up to 0.1 eV per atom above the lowest, with another gap and another ranking of the magnetic orders.", "The moments on neptunium are the spins alone, without the orbital moment, which opposes the spin and is usually as large or larger. The real moments on neptunium, and their order, may be quite different, or they may vanish.", "r²SCAN+rVV10 can give a metal moments that are too large, or that the real one lacks, and can choose the wrong order."], "caution": "Some of these results are doubtful; see the notes after them.", "values": {"magnetic_order": "antiferromagnetic", "kind_of_order_is_decided_in_this_method": false, "net_moment_μB_per_formula_unit": 0.0, "site_moments_μB": {"Np": [3.01, -3.01], "Se1": [0.07, -0.07], "Se2": [0.05, -0.05]}, "with_spin_orbit": {"sizes_of_spin_moments_μB": {"Np": 2.84}}, "without_it_on_the_same_k_points": {"sizes_of_spin_moments_μB": {"Np": 3.02}}, "list_of_orders_from_another_structure_or_filling": [{"order": "the ground state's order (spins opposed in none of the Np–Np pairs at 6.86 Å and 2/3 at 7.17 Å)", "energy_meV_per_magnetic_atom": -198}, {"order": "spins opposed in all of the Np–Np pairs at 6.86 Å and 2/3 at 7.17 Å", "energy_meV_per_magnetic_atom": -193}, {"order": "spins opposed in all of the Np–Np pairs at 6.86 Å and none at 7.17 Å", "energy_meV_per_magnetic_atom": -3.3}, {"order": "parallel spins", "energy_meV_per_magnetic_atom": 0}]}, "structure": {"cell": {"a": 7.185, "b": 12.405, "c": 6.87, "beta": 110.78}, "sites": [["Li", "2a", 0, 0, 0], ["Li", "4g", 0, 0.3275, 0], ["Pb", "4h", 0, 0.1659, 0.5], ["Np", "2d", 0, 0.5, 0.5], ["Se", "4i", 0.2745, 0, 0.7609], ["Se", "8j", 0.247, 0.3425, 0.766]], "relaxed_in": "r²SCAN+rVV10", "starting_structure": "a calculated one from the Alexandria database"}, "ground_state": {"method": "r²SCAN+rVV10", "program": "dft", "energy_above_hull_meV_per_atom": 48}, "notes_on_the_results": {"notes": ["By their coarse meshes of k-points, the list's energies can be several meV off.", "The runs in the list of orders had another structure, spin state or filling of the orbitals than the ground state, so their energies don't measure the coupling of its spins.", "Spins are parallel out to 6.87 Å, and opposed in half of the Np–Np pairs at 7.17 Å and in all at 7.18 Å. The spins form alternating (110) layers, 5.9 Å apart.", "This is the lowest state found from 13 collinear starts. The list's distances and energies, per Np, are from rougher runs with fewer k-points, on one structure close to the final one. With the two compared states relaxed and with the full k-points, this state lies 262 meV per Np below parallel spins. The list leaves out further states, from −4.8 up.", "The ground state's Fermi level lies about 0.4 eV below a gap of about 0.6 eV, with 2 holes between them for every 24 atoms. r²SCAN puts the filled 5f levels of neptunium too high and the empty ones too low, which can close a gap.", "Its orders lie further apart than couplings of spins could put them, mostly by their fillings of the 5f orbitals, so the order is in doubt."]}}